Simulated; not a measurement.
{"series": "A metal's adatom takes a ligand from the terrace and desorbs (the metal and its face: Mo on Mo(110); the element that it takes: I; its other ligands, which are O atoms: 0; the atoms of that element on the cell's terrace: 4)", "what_changes": "the atoms of that element that it already has", "about": "These values are gathered from the members' own records, and the series may have further members that aren't given here. A pair of members is compared in the methods that have both. The methods disagree on it if two put it in opposite orders, each by more than any stated margin, and it's otherwise too close to tell if one is within that margin. Signs are counted likewise. A percentage is null where the mean size is within the margin. Agreement between methods doesn't show that they're right.", "quantities": [{"quantity": "the barrier to the ligand's uptake, from the lowest earlier minimum, in eV", "methods_and_checks": ["Plane-wave PAW DFT on slabs in the DFT code, with no zero-point terms. A learned potential proposed the structures, r²SCAN+rVV10 converged them, and any other method is a single point on those. This sort of step hasn't been checked against measurements. In a related check of 14 measured bonds of H, O, Cl and I atoms to metals, r²SCAN+rVV10 overbound by a mean 12% (28% in the four with a halogen), where RPBE erred by 5%. RPBE has no dispersion term, so can put a state that dispersion binds, as it does a large adsorbed molecule, far too high. The methods' agreement is therefore also counted without it. Each member's path starts from just one arrangement. So a difference of several tenths of an eV, or as much as a barrier itself, may only reflect the side from which the ligand comes, or a missed path."], "members": [{"member": "1", "note": "Another ligand's bond also changes on the way, so the path isn't that of this uptake alone."}, {"member": "2", "note": "Its own record lists a doubt. At the barrier's saddle another adsorbed I moves most. The barrier counts from before a move of 1.5 Å to the path's start, whose own saddle wasn't located.", "r²SCAN+rVV10": 0.21, "rev-vdW-DF2": 0.24, "RPBE": 0.27}, {"member": "3", "note": "Its own record lists a doubt. One of its adsorbed product's ligands still sits in a hollow of the terrace.", "r²SCAN+rVV10": 0.22, "rev-vdW-DF2": 0.17, "RPBE": 0.15}], "agreement": {"margin": 0.03, "all methods but RPBE": {"on_each_member's_sign": {"agree": 2, "disagree": 0}, "on_each_pair's_order": {"agree": 0, "disagree": 0, "too_close_to_tell": 1}}, "all methods": {"on_each_member's_sign": {"agree": 2, "disagree": 0}, "on_each_pair's_order": {"agree": 0, "disagree": 0, "too_close_to_tell": 1}}, "rev-vdW-DF2 against r²SCAN+rVV10": {"on_each_member's_sign": {"agree": 2, "disagree": 0}, "on_each_pair's_order": {"agree": 0, "disagree": 0, "too_close_to_tell": 1}, "mean_difference": -0.01, "mean_absolute_difference_as_percent_of_the_mean_size": 18.6, "mean_absolute_difference_in_changes_between_members_as_percent_of_their_mean_size": null}, "RPBE against r²SCAN+rVV10": {"on_each_member's_sign": {"agree": 2, "disagree": 0}, "on_each_pair's_order": {"agree": 0, "disagree": 0, "too_close_to_tell": 1}, "mean_difference": -0.005, "mean_absolute_difference_as_percent_of_the_mean_size": 30.2, "mean_absolute_difference_in_changes_between_members_as_percent_of_their_mean_size": null}}}, {"quantity": "the reaction energy of the ligand's uptake, to the lowest adsorbed product found, in eV", "methods_and_checks": ["Plane-wave PAW DFT on slabs in the DFT code, with no zero-point terms. A learned potential proposed the structures, r²SCAN+rVV10 converged them, and any other method is a single point on those. This sort of step hasn't been checked against measurements. In a related check of 14 measured bonds of H, O, Cl and I atoms to metals, r²SCAN+rVV10 overbound by a mean 12% (28% in the four with a halogen), where RPBE erred by 5%. RPBE has no dispersion term, so can put a state that dispersion binds, as it does a large adsorbed molecule, far too high. The methods' agreement is therefore also counted without it."], "members": [{"member": "1", "note": "Its own record lists a doubt.", "r²SCAN+rVV10": -0.19, "rev-vdW-DF2": -0.16, "RPBE": -0.23}, {"member": "2", "note": "Its own record lists a doubt.", "r²SCAN+rVV10": -0.1, "rev-vdW-DF2": -0.01, "RPBE": 0.01}, {"member": "3", "note": "Its own record lists a doubt. One of its adsorbed product's ligands still sits in a hollow of the terrace.", "r²SCAN+rVV10": -0.05, "rev-vdW-DF2": -0.04, "RPBE": -0.08}], "agreement": {"margin": 0.03, "all methods but RPBE": {"on_each_member's_sign": {"agree": 2, "disagree": 0, "too_close_to_tell": 1}, "on_each_pair's_order": {"agree": 2, "disagree": 0, "too_close_to_tell": 1}}, "all methods": {"on_each_member's_sign": {"agree": 2, "disagree": 0, "too_close_to_tell": 1}, "on_each_pair's_order": {"agree": 2, "disagree": 1}}, "rev-vdW-DF2 against r²SCAN+rVV10": {"on_each_member's_sign": {"agree": 2, "disagree": 0, "too_close_to_tell": 1}, "on_each_pair's_order": {"agree": 2, "disagree": 0, "too_close_to_tell": 1}, "mean_difference": 0.0433, "mean_absolute_difference_as_percent_of_the_mean_size": 38.2, "mean_absolute_difference_in_changes_between_members_as_percent_of_their_mean_size": 57.1}, "RPBE against r²SCAN+rVV10": {"on_each_member's_sign": {"agree": 2, "disagree": 0, "too_close_to_tell": 1}, "on_each_pair's_order": {"agree": 2, "disagree": 1}, "mean_difference": 0.0133, "mean_absolute_difference_as_percent_of_the_mean_size": 52.9, "mean_absolute_difference_in_changes_between_members_as_percent_of_their_mean_size": 107.1}}}, {"quantity": "the desorption energy of the lowest adsorbed product found, in eV", "methods_and_checks": ["Plane-wave PAW DFT on slabs in the DFT code, with no zero-point terms. A learned potential proposed the structures, r²SCAN+rVV10 converged them, and any other method is a single point on those. This sort of step hasn't been checked against measurements. In a related check of 14 measured bonds of H, O, Cl and I atoms to metals, r²SCAN+rVV10 overbound by a mean 12% (28% in the four with a halogen), where RPBE erred by 5%. RPBE has no dispersion term, so can put a state that dispersion binds, as it does a large adsorbed molecule, far too high. The methods' agreement is therefore also counted without it."], "members": [{"member": "1", "note": "Its own record lists a doubt.", "r²SCAN+rVV10": 6.38, "rev-vdW-DF2": 6.64, "RPBE": 4.63}, {"member": "2", "note": "Its own record lists a doubt.", "r²SCAN+rVV10": 6.79, "rev-vdW-DF2": 6.74, "RPBE": 4.26}, {"member": "3", "note": "Its own record lists a doubt. One of its adsorbed product's ligands still sits in a hollow of the terrace.", "r²SCAN+rVV10": 6.98, "rev-vdW-DF2": 6.74, "RPBE": 3.87}], "agreement": {"margin": 0.03, "all methods but RPBE": {"on_each_member's_sign": {"agree": 3, "disagree": 0}, "on_each_pair's_order": {"agree": 2, "disagree": 0, "too_close_to_tell": 1}}, "all methods": {"on_each_member's_sign": {"agree": 3, "disagree": 0}, "on_each_pair's_order": {"agree": 0, "disagree": 3}}, "rev-vdW-DF2 against r²SCAN+rVV10": {"on_each_member's_sign": {"agree": 3, "disagree": 0}, "on_each_pair's_order": {"agree": 2, "disagree": 0, "too_close_to_tell": 1}, "mean_difference": -0.01, "mean_absolute_difference_as_percent_of_the_mean_size": 2.7, "mean_absolute_difference_in_changes_between_members_as_percent_of_their_mean_size": 83.3}, "RPBE against r²SCAN+rVV10": {"on_each_member's_sign": {"agree": 3, "disagree": 0}, "on_each_pair's_order": {"agree": 0, "disagree": 3}, "mean_difference": -2.46, "mean_absolute_difference_as_percent_of_the_mean_size": 36.7, "mean_absolute_difference_in_changes_between_members_as_percent_of_their_mean_size": 226.7}}}, {"quantity": "the reaction energy, to the product in the gas, in eV", "methods_and_checks": ["Plane-wave PAW DFT on slabs in the DFT code, with no zero-point terms. A learned potential proposed the structures, r²SCAN+rVV10 converged them, and any other method is a single point on those. This sort of step hasn't been checked against measurements. In a related check of 14 measured bonds of H, O, Cl and I atoms to metals, r²SCAN+rVV10 overbound by a mean 12% (28% in the four with a halogen), where RPBE erred by 5%. RPBE has no dispersion term, so can put a state that dispersion binds, as it does a large adsorbed molecule, far too high. The methods' agreement is therefore also counted without it."], "members": [{"member": "1", "note": "Its own record lists a doubt.", "r²SCAN+rVV10": 6.18, "rev-vdW-DF2": 6.48, "RPBE": 4.4}, {"member": "2", "note": "Its own record lists a doubt.", "r²SCAN+rVV10": 6.69, "rev-vdW-DF2": 6.73, "RPBE": 4.27}, {"member": "3", "note": "Its own record lists a doubt. One of its adsorbed product's ligands still sits in a hollow of the terrace.", "r²SCAN+rVV10": 6.93, "rev-vdW-DF2": 6.7, "RPBE": 3.79}], "agreement": {"margin": 0.03, "all methods but RPBE": {"on_each_member's_sign": {"agree": 3, "disagree": 0}, "on_each_pair's_order": {"agree": 2, "disagree": 0, "too_close_to_tell": 1}}, "all methods": {"on_each_member's_sign": {"agree": 3, "disagree": 0}, "on_each_pair's_order": {"agree": 0, "disagree": 3}}, "rev-vdW-DF2 against r²SCAN+rVV10": {"on_each_member's_sign": {"agree": 3, "disagree": 0}, "on_each_pair's_order": {"agree": 2, "disagree": 0, "too_close_to_tell": 1}, "mean_difference": 0.0367, "mean_absolute_difference_as_percent_of_the_mean_size": 2.9, "mean_absolute_difference_in_changes_between_members_as_percent_of_their_mean_size": 70.7}, "RPBE against r²SCAN+rVV10": {"on_each_member's_sign": {"agree": 3, "disagree": 0}, "on_each_pair's_order": {"agree": 0, "disagree": 3}, "mean_difference": -2.45, "mean_absolute_difference_as_percent_of_the_mean_size": 37.1, "mean_absolute_difference_in_changes_between_members_as_percent_of_their_mean_size": 181.3}}}]}